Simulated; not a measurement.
{"formula": "Y4C5", "space_group": "Pbam", "property": "vacancy", "of": {"defect": "C vacancy", "site": ["C", "4h", 0.0991, 0.656, 0.5], "charge": 0}, "method": {"name": "r²SCAN supercell, relaxed in a fixed cell", "program": "dft", "known_error": "In 25 pure metals the vacancy's energy was 0.3 eV from the measured one on average and up to 1.1 eV off; no alloy or metallic compound was checked, and of magnetic compounds only two oxides, whose O vacancies were 0.3 and 0.9 eV too high."}, "notes": ["It is in a supercell of 72 atoms that repeats every 9.9 Å.", "Its cell was run without spin, so no moment was looked for.", "In the compound the chemical potential of C is at most its element's, and wherever it is lower, the vacancy costs less by as much.", "An element's sites are numbered in the order in which the structure lists them."], "values": {"formation_energy_with_its_atom_put_in_its_element_eV": 1.41, "the_same_with_no_atom_moved_eV": 1.72, "element_as": "graphite (space group P6_3/mmc)", "change_of_net_moment_muB": null}, "structure": {"cell": {"a": 6.592, "b": 11.964, "c": 3.673}, "sites": [["Y", "4g", 0.1067, 0.1957, 0], ["Y", "4h", 0.2434, 0.9574, 0.5], ["C", "2a", 0, 0, 0], ["C", "4h", 0.0991, 0.656, 0.5], ["C", "4h", 0.1388, 0.7645, 0.5]], "relaxed_in": "r²SCAN", "starting_structure": "a calculated one from the Materials Project"}, "ground_state": {"method": "r²SCAN", "program": "dft", "energy_above_hull_meV_per_atom": 0, "magnetic_order": "none"}, "notes_on_the_results": {"notes": ["Of the sites that DFT relaxed, the cheapest is C2.", "Relaxing moves the nearest atom, C, by 0.24 Å inwards.", "The vacancy is set against the supercell relaxed without it, which lies 0.15 eV under the undistorted crystal. A learned potential (PET-OMat) gave DFT its first guesses, and found no other low minimum by pushing the atoms around this vacancy. Also relaxed: C1, 0.21 eV higher (its largest move is Y's 0.14 Å). C3 doesn't count, since on relaxing a neighbour moves into the vacancy."]}, "run_times": {"this_property": ["The learned potential PET-OMat, relaxations of a supercell with a vacancy (71 atoms, 3 defect positions): 44 s on 16 vCPUs (Intel Xeon).", "r²SCAN relaxation in a fixed cell, 5 runs (16 k-points): from 2.4 min (71 atoms, 8 steps) to 7.8 min (71 atoms, 15 steps) on 16 vCPUs (AMD EPYC), summing to 23 min.", "r²SCAN single point, 6 runs: from 10 s (18 atoms, 512 k-points) to 5.2 min (72 atoms, 128 k-points) on 16 vCPUs (AMD EPYC), summing to 8.7 min.", "r²SCAN single point (18 atoms, 64 k-points): 14 s on 4 vCPUs (Intel Xeon).", "Together these used 8.6 vCPU-hours.", "Its runs, timed or not, include those on the perfect crystal, but not any shared ones behind its element's energy."]}}